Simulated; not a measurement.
{"formula": "C6H11AlCl2O", "space_group": "P-1", "property": "spin–orbit splittings at the band edges", "method": {"name": "r²SCAN with spin–orbit coupling", "program": "dft", "known_error": "In our tests on 11 semiconductors with no atom heavier than tellurium, r²SCAN's split-off energies were typically 5% under the measured ones (in Carrier and Wei, arXiv:cond-mat/0403409), while its gaps are usually too narrow, and its spin splittings have had only one test against measurement (Sakano et al., arXiv:1205.3005)."}, "notes": ["The bands, and so the gap, were made self-consistent with spin–orbit coupling, with no atom moved.", "The crystal has an inversion, which with time reversal keeps every level twofold, so no band's spins are split.", "Coordinates of k are in the reciprocal axes of the conventional cell.", "The remaining notes are on the crystal's structure and ground state.", "In a crystal of molecules, the gap in r²SCAN+rVV10 was typically 35 to 45% narrower than by G₀W₀ in our tests."], "values": {"r²SCAN_gap_without_the_coupling_eV": 6.46, "r²SCAN_gap_with_the_coupling_eV": 6.46, "valence_top_at": "near k = (−0.17, 0.29, 0.08)", "conduction_bottom_at": "Γ", "valence_spin_splitting_meV": 0, "valence_spin_splitting_coefficient_α_eV_Å": 0, "conduction_spin_splitting_meV": 0, "conduction_spin_splitting_coefficient_α_eV_Å": 0}, "structure": {"cell": {"a": 6.497, "b": 8.473, "c": 8.672, "alpha": 100.66, "beta": 111.24, "gamma": 98.66}, "sites": [["Al", "2i", 0.1331, 0.1359, 0.1305], ["H", "2i", 0.0306, 0.6614, 0.4971], ["H", "2i", 0.0271, 0.7041, 0.2201], ["H", "2i", 0.107, 0.1773, 0.4822], ["H", "2i", 0.1629, 0.889, 0.3839], ["H", "2i", 0.1898, 0.0095, 0.7129], ["H", "2i", 0.3089, 0.5013, 0.7614], ["H", "2i", 0.3899, 0.4417, 0.5908], ["H", "2i", 0.3435, 0.6066, 0.1379], ["H", "2i", 0.3824, 0.332, 0.9934], ["H", "2i", 0.4797, 0.7906, 0.3009], ["H", "2i", 0.5191, 0.168, 0.9745], ["C", "2i", -0.0009, 0.8005, 0.3084], ["C", "2i", 0.0916, 0.2764, 0.5758], ["C", "2i", 0.1704, 0.1153, 0.7959], ["C", "2i", 0.3251, 0.3943, 0.6776], ["C", "2i", 0.4006, 0.2326, 0.9012], ["C", "2i", 0.4913, 0.308, 0.7845], ["O", "2i", 0.0836, 0.0466, 0.9103], ["Cl", "2i", 0.026, 0.3567, 0.1684], ["Cl", "2i", 0.4563, 0.1442, 0.3144]], "relaxed_in": "r²SCAN+rVV10", "starting_structure": "a measured one from the Crystallography Open Database"}, "ground_state": {"method": "r²SCAN+rVV10", "program": "dft", "energy_above_hull_meV_per_atom": 59, "magnetic_order": "none"}, "notes_on_the_results": {"notes": ["Without the coupling, neither edge is a threefold level that lies clear of the other bands, so no split-off energy is given."]}, "run_times": {"this_property": ["r²SCAN single point, 2 runs (42 atoms): 9 s (36 k-points) and 9 s (96 k-points) on 16 vCPUs.", "r²SCAN single point with band energies, 2 runs (42 atoms, 36 k-points): 7 s (bands at 32 k-points) and 15 s (bands at 116 k-points) on 16 vCPUs (Intel Xeon).", "r²SCAN+SOC single point with band energies (42 atoms, 36 k-points, with a search for the band edges over many further k-points): 29 s on 16 vCPUs (Intel Xeon).", "Together these used 18 vCPU-minutes."]}}